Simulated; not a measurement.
{"formula": "Ca2AgAtO6", "space_group": "R3", "property": "electric field gradients and quadrupole couplings", "method": {"name": "r²SCAN", "program": "dft", "known_error": "In our tests on 74 crystals, 83 quadrupole couplings of various elements lay typically 10% from the measured ones, and within 25% four times in five, though small ones can be far off."}, "notes": ["The gradients are for atoms at rest. Vzz is the tensor's principal value of largest size. A coupling is the size of eQVzz/h, for the isotope's tabulated quadrupole moment Q (Stone, IAEA, INDC(NDS)-0833, 2021). A site's number counts its element's sites in the structure's order.", "Spin–orbit coupling is left out, which can move the gradients at and beside At. In our tests it moved some heavy elements' by next to nothing, and Bi's in Bi₂Se₃ by over half.", "We haven't compared a gradient at At with measurement, so the known error doesn't cover it.", "The remaining notes are on the crystal's structure and ground state.", "Nearly all the compounds of At from which the hull is built are copies of like elements' compounds, so a missing competing phase is likelier than usual.", "Spin–orbit coupling, left out unless a result names it, is strong in At. In our r²SCAN tests it raised four astatides' formation energies by 0.2 eV per At atom, lowered KAtF₄'s by as much, and narrowed the astatides' gaps by up to 0.9 eV.", "r²SCAN puts Cu's and Ag's filled d levels too high, so such a compound's gap is typically 0.8 to 1.5 eV too narrow, and can close."], "structure": {"cell": {"a": 5.784, "c": 14.871}, "sites": [["Ag", "3a", 0, 0, 0], ["Ca", "3a", 0, 0, 0.2177], ["Ca", "3a", 0, 0, 0.725], ["At", "3a", 0, 0, 0.512], ["O", "9b", 0.017, 0.7353, 0.5983], ["O", "9b", 0.0614, 0.3461, 0.1077]], "relaxed_in": "r²SCAN", "starting_structure": "a guess, made by putting other elements into another crystal's structure, with its cell estimated from like compounds, by learned potentials and a fit to DFT's volumes"}, "values": {"sites": {"Ag": {"Vzz_1e21_V_per_m2": 1.85, "asymmetry": 0.0}, "Ca1": {"Vzz_1e21_V_per_m2": 3.57, "asymmetry": 0.0, "isotope": "43Ca", "quadrupole_coupling_size_MHz": 3.53, "highest_NQR_line_MHz": 0.756}, "Ca2": {"Vzz_1e21_V_per_m2": 1.57, "asymmetry": 0.0, "isotope": "43Ca", "quadrupole_coupling_size_MHz": 1.55, "highest_NQR_line_MHz": 0.333}, "At": {"Vzz_1e21_V_per_m2": 1.53, "asymmetry": 0.0}, "O1": {"Vzz_1e21_V_per_m2": 13.3, "asymmetry": 0.07, "Vzz_axis": "towards a neighbouring At", "isotope": "17O", "quadrupole_coupling_size_MHz": 8.23, "highest_NQR_line_MHz": 2.47}, "O2": {"Vzz_1e21_V_per_m2": 14.6, "asymmetry": 0.09, "Vzz_axis": "towards a neighbouring At", "isotope": "17O", "quadrupole_coupling_size_MHz": 9.05, "highest_NQR_line_MHz": 2.71}}}, "ground_state": {"method": "r²SCAN", "program": "dft", "energy_above_hull_meV_per_atom": 56, "magnetic_order": "none"}, "notes_on_the_results": {"notes": ["By Löwdin's projections, O1's p orbital along the axis of Vzz holds 1.45 electrons, and the two across it 1.80 each on average; O2's p orbital along the axis of Vzz holds 1.42 electrons, and the two across it 1.81 each on average. These counts move charge from anions to cations, so they compare only between sites with like neighbours, and to about 0.03 electron. In our tests such counts followed large changes of a gradient, but not always those of about 10%.", "At Ag, Ca1, Ca2 and At, a coarser mesh of k-points may change the gradient by up to a quarter, or by 0.04 × 10²¹ V/m² where it is small.", "The remaining notes are on the crystal's structure and ground state.", "Spin–orbit coupling takes the ground state's density of states at the Fermi level from 0.06 to 0.04 per eV per atom."]}, "run_times": {"this_property": ["r²SCAN single point with electric field gradients, 2 runs (10 atoms): 35 s (11×11×11 k-mesh) and 66 s (14×14×14 k-mesh) on 16 vCPUs (Intel Xeon).", "r²SCAN single point (10 atoms, 9×9×9 k-mesh): 23 s on 16 vCPUs (Intel Xeon).", "Together these used 33 vCPU-minutes."]}}